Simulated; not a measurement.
{"formula": "Y2Sc4Si3O2", "space_group": "I4/mmm", "property": "orbital make-up of the electronic states", "method": {"name": "r²SCAN, with Löwdin's projections of the states", "program": "our DFT code", "known_error": "In our tests on 61 crystals, our DFT code and VASP agreed within 0.05 eV on a centre and 1 point on a share nine times in ten, but another choice of orbitals often changes a share by 10 to 60% of itself, and typically moves a centre by 0.1 eV, or by 0.3 for an early metal's d and 0.7 for a metal's p."}, "notes": ["Our DFT code projects the states on free atoms' orbitals, made orthogonal by Löwdin's method, and our own script averages over energy, so counts and shares are approximate.", "A shell's centre is the mean energy of the middle 80% of its filled states, over all its element's atoms, and its marks are the means around their 10% and 90% points. Its count includes its share of the bonds, so a formally empty shell has one too.", "What a shell has below the lowest energy that is counted, as in the 2s bands of N, O and F, is left out, so its count can be short.", "Energies are from the Fermi level, and states are counted down to −12 eV. A shell may have gaps between its marks, so its centre is a mean and needn't be a level. Weight in a distant band can pull a mark far out, and the centre too.", "Densities of states are of both spins, and are converged to about 5%, except beside narrow peaks and in dips. Those at the Fermi level are averaged over about 0.1 eV, so beside a steep edge they take in its tail.", "The rest of the states lies in shells that aren't named, such as most elements' outer s, or in no orbital, as between the atoms. Most metals' empty p shells aren't projected on, so their neighbours' counts and shares take in part of that weight.", "The d shells of Y and Sc are wide enough to take in part of the neighbours' states, so their weight in the filled states and at the Fermi level can be too high."], "caution": "The crystal's structure or ground state is in some doubt; see the notes after the results.", "structure": {"cell": {"a": 4.245, "c": 22.731}, "sites": [["Y", "4e", 0, 0, 0.3047], ["Sc", "8g", 0, 0.5, 0.0786], ["Si", "2a", 0, 0, 0], ["Si", "4e", 0, 0, 0.1705], ["O", "4e", 0, 0, 0.4102]], "relaxed_in": "r²SCAN", "starting_structure": "a calculated one from the Alexandria database"}, "values": {"filled_shells": {"Y 4d": {"electrons_per_atom": 1.9, "centre_eV": -2.6, "lower_mark_eV": -7.1, "upper_mark_eV": -0.4}, "Sc 3d": {"electrons_per_atom": 1.7, "centre_eV": -2.97, "lower_mark_eV": -7.0, "upper_mark_eV": -0.3}, "Si 3p": {"electrons_per_atom": 3.4, "centre_eV": -2.31, "lower_mark_eV": -3.7, "upper_mark_eV": -1.4}, "O 2p": {"electrons_per_atom": 4.9, "centre_eV": -6.2, "lower_mark_eV": -7.0, "upper_mark_eV": -5.4}}, "states_at_the_fermi_level_per_eV_per_atom": 0.46, "mean_states_per_eV_per_atom_in_ranges_from_the_fermi_level": {"−1.5 to 0 eV": 0.26, "−0.3 to 0 eV": 0.44, "0 to 0.3 eV": 0.53, "0 to 1.5 eV": 0.66}, "shares_at_the_fermi_level_percent": {"Sc 3d": 54, "Y 4d": 30, "Si 3p": 9, "O 2p": 1, "the rest": 5}, "states_at_the_fermi_level_per_eV_per_atom_of_its_element": {"Y 4d": 0.77, "Sc 3d": 0.68, "Si 3p": 0.16, "O 2p": 0.034}}, "ground_state": {"method": "r²SCAN", "program": "our DFT code", "energy_above_hull_meV_per_atom": 23, "magnetic_order": "ferromagnetic", "kind_of_order_is_decided_in_this_method": false}, "notes_on_the_results": {"notes": ["Within 1.5 eV of the Fermi level the density of states, per eV and atom and averaged over about 0.1 eV, is highest (0.78) at +1.40 eV. Within 1.5 eV of the Fermi level it is lowest (0.034) at −0.60 eV.", "The remaining notes are on the crystal's structure and ground state.", "The magnetic order is undecided, since no order with opposed spins was tried. DFT often gives a metal weak moments that the real one lacks, so this one's may not be real."]}, "run_times": {"this_property": ["Our DFT code, r²SCAN single point with density of states, 2 runs (11 atoms, 16×16×16 k-mesh for the density of states, spin-polarised): 75 s (9×9×9 k-mesh) and 1.7 min (13×13×13 k-mesh) on 16 vCPUs (AMD EPYC)."]}}